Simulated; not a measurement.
{"material": "amorphous As₂₅Se₇₅", "family": "chalcogenide glasses", "design": {"Ge": 0, "As": 25, "Sb": 0, "Si": 0, "Ga": 0, "chalcogens": {"Se": 100}}, "nominal_atomic_percent": {"As": 25, "Se": 75.0}, "method": "A learned potential (a NEP fitted to r²SCAN-D3) cooled 16 melts of about 400 atoms from 1400 K at 0.5 K/ps in LAMMPS. The melts were cooled under 0.1 GPa, which was then released. The densities and neighbours are the potential's, at 300 K, over the 16 that stayed amorphous. The mean coordination counts an atom's neighbours, which lie within 1.18 times the sum of the covalent radii. The neighbours are counted in the same way. The rest are means over small cells, which the potential quenched faster. r²SCAN-D3 in the DFT code relaxed the atoms without spin, in a cell whose volume the potential had set, and HSE06 was run on the result. A gap lies between a cell's highest filled and lowest empty levels at Γ. The gap without tail states leaves about four orbitals per hundred atoms out of each band. The formation energy is from the elements' crystals, with no correction. The quench is many orders of magnitude faster than any real melt's, and the glass has no hydrogen or pores, so a deposited film may be denser or lighter. This composition may crystallise or unmix when it is really melted. In tests r²SCAN-D3 lowered the potential's resting cells by 20 to 75 meV/atom, so the potential's structures are approximate.", "check_against_measurements": {"summary": "This method's density was compared with 44 bulk chalcogenide glasses. It was 5% low on average and 12% low at worst, and a change between any two was off by 4.4% (root mean square). Between like glasses of one series it did no better than keeping the volume of an atom constant. The error follows the composition, for a reason that is unchecked. Ge–As–Se glasses with at most 25% Ge and at least 60% Se were 6 to 10% too light and GeS₂ 12%, while selenides with 33 to 40% Ge were within 2%, glasses with Ga within about 3%, and tellurides 0 to 5% too light. The number density is the same quantity over the known mean mass, so it has the same errors. No deposited film was compared, and nor was any gap, formation energy or coordination number.", "properties": {"density": {"bar": "met", "least_change_taken_as_resolved": "13%"}, "number density": {"bar": "met", "least_change_taken_as_resolved": "13%"}}}, "density_g_per_cm3": {"mean": 4.202, "standard_error": 0.008}, "atoms_per_nm3": {"mean": 32.458, "standard_error": 0.064}, "mean_coordination": {"mean": 2.252, "standard_error": 0.001}, "formation_energy_ev_per_atom": {"mean": 0.02, "standard_error": 0.004}, "r2scan_gap_ev": {"mean": 0.776, "standard_error": 0.171}, "r2scan_gap_without_tail_states_ev": {"mean": 1.568, "standard_error": 0.049}, "hse06_gap_ev": {"mean": 1.194, "standard_error": 0.25}, "hse06_gap_without_tail_states_ev": {"mean": 2.112, "standard_error": 0.062}, "each_glass_density_g_per_cm3": [4.226, 4.223, 4.181, 4.256, 4.193, 4.181, 4.199, 4.174, 4.158, 4.211, 4.127, 4.243, 4.222, 4.227, 4.213, 4.193], "neighbours": {"As": {"As": {"number": 0.011, "distance_angstrom": 2.526}, "Se": {"number": 3.002, "distance_angstrom": 2.437}}, "Se": {"As": {"number": 1.001, "distance_angstrom": 2.437}, "Se": {"number": 0.998, "distance_angstrom": 2.364}}}, "small_cells": {"asked": 6, "relaxed": 6, "with_hse06": 6, "whose_relaxation_ended_early": 0, "with_crystalline_order": 0}, "run_times": ["a learned potential's quench at 0.5 K/ps in LAMMPS, 4 melts to a run, 4 runs (400 atoms): 5,853 to 6,285 s each on 4 vCPUs (AMD EPYC).", "a learned potential's quench of 6 small cells in LAMMPS (80 atoms): 304 s on 4 vCPUs (AMD EPYC).", "r²SCAN-D3 relaxation, 6 runs (80 atoms): 228 to 1,206 s each on 16 vCPUs (AMD EPYC, Intel Xeon).", "r²SCAN-D3 single point, 6 runs (80 atoms): 14 to 18 s each on 16 vCPUs (AMD EPYC, Intel Xeon).", "HSE06 single point, 6 runs (80 atoms): 32 to 50 s each on 16 vCPUs (AMD EPYC)."]}